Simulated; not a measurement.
{"title": "InCl(g) → InCl*, on InAs(001)-β2(2×4)", "sort": "adsorption of a growth species", "process": "epitaxy on InAs from the vapour, or its doping, pretreatment or contamination", "equation": "InCl(g) → InCl*", "surface": "InAs(001)-β2(2×4): two As dimers on top and one in a trench. It is clean. In the equation, * marks a group on the surface.", "molecules": ["indium monochloride"], "series": [{"series": "adsorption of a growth species, as the reaction changes (crystal: InAs; face: (001)-β2(2×4); cover: none)", "what_changes": "the reaction", "here": "InCl(g) → InCl*"}, {"series": "adsorption of a growth species, as the crystal changes (reaction: InCl(g) → InCl*; face: (001)-β2(2×4); cover: none)", "what_changes": "the crystal", "here": "InAs"}, {"series": "adsorption of a growth species, as the face changes (reaction: InCl(g) → InCl*; crystal: InAs; cover: none)", "what_changes": "the face", "here": "(001)-β2(2×4)"}], "method": {"slab": "The slab has 7 atomic layers, and was built at the bulk's r²SCAN+rVV10 lattice constants. Its lowest two layers are held, as is the underside's ending of H on three dangling bonds in four. The top's reconstruction and cover were chosen, and weren't tested against others. For this record DFT relaxed all but the 56 held atoms of the slab's 124 (In₄₄As₅₆H₂₄), in a periodic cell of 17.20 by 17.20 Å at 90° (2.96 nm²) that is 25 Å high.", "dft": "Plane-wave PAW DFT in our DFT code, with a cutoff of 510 eV (around which the plane waves fade out), the single k-point (0.25, 0.25), Gaussian smearing of 0.02 eV and a dipole correction. Each gas is one molecule in a box, at the same cutoff. Structures were converged on r²SCAN+rVV10's own forces, to 0.03 eV/Å unless a doubt says otherwise, by our optimiser, in which a learned potential only chooses the next point. Each energy is then a single point with a search for lower electronic states, magnetic ones included. The values in HSE06-D3(BJ), rev-vdW-DF2 and RPBE are such single points on r²SCAN+rVV10's structures, and not those methods' own minima or saddles. RPBE has no dispersion term, so can put a state that dispersion binds, as it does a large adsorbed molecule, far too high.", "search": "Where a state's sites or forms were searched, that was done with the potential PET-MAD (PET-MAD-S 1.6, learned from r²SCAN without spin), with D3(BJ) added. DFT relaxed the lowest few, and its lowest is given, passing over any that were seen to have split or swapped atoms. A lower form may exist. Further starts, with the atom inside an opened dimer, were built by rule."}, "known_errors": ["This sort of step hasn't been checked against measurements. Where 17 of our saddles' energies from the gas were set against experiments, mostly for small molecules on silicon and metals, r²SCAN+rVV10 was off by 0.38 eV on average (70% of their mean size), and too low in 16. On the same structures the error was 0.30 eV (55%) in rev-vdW-DF2, 0.28 eV (51%) in RPBE.", "On our structures, mostly of non-metals, VASP's single points repeated 133 of r²SCAN+rVV10's barriers to 0.008 eV on average (1% of their mean size), and 159 reaction energies to 0.012 eV (1%). A finer k-mesh moved such values by under 0.01 eV on average (under 1%), and by 0.17 eV at most.", "Energies are electronic ones, extrapolated to no smearing, with no zero-point, thermal or entropy terms and no spin–orbit coupling. They hold for this slab and coverage, and the slab's size wasn't varied for this case."], "doubts": ["Some of these results are doubtful; see the notes after them."], "values": [{"quantity": "adsorption energy", "definition": "The energy with the molecule in the lowest place that was found, less that of the surface and the molecule apart, so it's negative where it binds. No path from the gas was calculated.", "eV": {"r²SCAN+rVV10": -2.33, "HSE06-D3(BJ)": -2.5, "rev-vdW-DF2": -1.69, "RPBE": -0.96}, "agreement": "The slab's 3 methods with dispersion agree on the sign, and span 0.81 eV, or 35% of r²SCAN+rVV10's value. RPBE, without dispersion, has the same sign as r²SCAN+rVV10."}], "states": {"about": "All of these are r²SCAN+rVV10's, unless a key names another method. An atom's number is its place in the cell, and a bonded neighbour is any atom within about 1.3 times the sum of the covalent radii, which at a saddle can be a mere contact. Bader's charges are left out where their basins were doubtful, and on a slab with covalent bonds between like atoms, where their signs can mislead. Löwdin's are on another scale, and are too positive by the electrons that their orbitals miss, as their mean shows. A slab's gap and edges are those of the whole thin slab at its k-points, surface states and underside included, so they aren't the material's own. Those points omit Γ, so they can overstate even the slab's gap, and serve only to compare states. Where a molecule has no bound empty level, its LUMO is a state of its box. The dipole is the whole cell's, and is positive where its positive end is on top.", "each": [{"state": "the surface", "formula": "In₄₄As₅₆H₂₄", "forms_relaxed_by_dft": 1, "loewdin_charges_e": {"mean of all atoms": 0.03}, "gap_eV": {"r²SCAN+rVV10": 1.1, "HSE06-D3(BJ)": 1.47}, "band_edges_from_the_vacuum_eV": {"r²SCAN+rVV10": {"highest_filled": -5.26, "lowest_empty": -4.15}, "HSE06-D3(BJ)": {"highest_filled": -5.45, "lowest_empty": -3.98}}, "dipole_e_Å": -0.65}, {"state": "InCl in the gas", "formula": "InCl", "bonded_neighbours_Å": {"In1": "Cl2 2.41", "Cl2": "In1 2.41"}, "loewdin_charges_e": {"In1": 0.46, "Cl2": -0.4, "mean of all atoms": 0.03}, "homo_lumo_gap_eV": {"r²SCAN+rVV10": 4.3, "HSE06-D3(BJ)": 4.72}}, {"state": "InCl on the surface", "formula": "In₄₅As₅₆H₂₄Cl", "forms_relaxed_by_dft": 11, "bonded_neighbours_Å": {"In125": "As24 2.54, As28 2.54, Cl126 2.58", "Cl126": "In125 2.58, In11 2.63"}, "loewdin_charges_e": {"In125": 0.49, "Cl126": -0.28, "mean of all atoms": 0.03}, "gap_eV": {"r²SCAN+rVV10": 1.11, "HSE06-D3(BJ)": 1.48}, "band_edges_from_the_vacuum_eV": {"r²SCAN+rVV10": {"highest_filled": -5.31, "lowest_empty": -4.2}, "HSE06-D3(BJ)": {"highest_filled": -5.51, "lowest_empty": -4.03}}, "dipole_e_Å": -0.77, "positions_Å": "In11 10.50 1.98 14.48; As24 15.18 -0.34 13.30; As28 15.09 4.60 13.29; In125 14.78 2.12 13.78; Cl126 12.91 2.01 15.54"}]}, "notes_on_the_results": {"doubts": ["As DFT relaxed the state “InCl on the surface”, In11–Cl126 formed.", "With the molecule on it, the slab's own As24–As28 parted, so the adsorption energy includes that opening."]}, "run_times": ["relaxations with the learned potential PET-MAD and D3(BJ) (126 atoms): 168 s on 8 vCPUs (Intel Xeon).", "r²SCAN+rVV10 relaxation in our DFT code, with the learned potential PET-MAD choosing the steps, 12 runs (124 to 126 atoms): 113 to 819 s each on 16 vCPUs (AMD EPYC, Intel Xeon).", "r²SCAN+rVV10 single point in our DFT code, with a search for lower electronic states, 12 runs (124 to 126 atoms): 199 to 591 s each on 16 vCPUs (AMD EPYC, Intel Xeon).", "rev-vdW-DF2 single point in our DFT code, with a search for lower electronic states, 2 runs (124 to 126 atoms): 178 to 257 s each on 16 vCPUs (AMD EPYC, Intel Xeon).", "RPBE single point in our DFT code, with a search for lower electronic states, 2 runs (124 to 126 atoms): 198 to 545 s each on 16 vCPUs (Intel Xeon).", "HSE06-D3(BJ) single point in our DFT code, with a search for lower electronic states, 2 runs (124 to 126 atoms): 43 s each on one H100.", "r²SCAN+rVV10 relaxation of a molecule in our DFT code, with the learned potential PET-MAD choosing the steps (2 atoms): 14 s on 8 vCPUs (AMD EPYC).", "r²SCAN+rVV10 single point of a molecule in our DFT code, with a search for lower electronic states (2 atoms): 13 s on 8 vCPUs (AMD EPYC).", "rev-vdW-DF2 single point of a molecule in our DFT code, with a search for lower electronic states (2 atoms): 12 s on 8 vCPUs (AMD EPYC).", "RPBE single point of a molecule in our DFT code, with a search for lower electronic states (2 atoms): 6 s on 8 vCPUs (AMD EPYC).", "HSE06-D3(BJ) single point of a molecule in our DFT code, with a search for lower electronic states (2 atoms): 11 s on 8 vCPUs (AMD EPYC).", "ωB97M-V single point of a molecule in our DFT code, with a search for lower electronic states (2 atoms): 19 s on 8 vCPUs (AMD EPYC)."]}